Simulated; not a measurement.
{"formula": "SrCoRhSi2", "space_group": "I-4m2", "property": "band gap", "method": {"name": "HSE06, without phonons or spin–orbit coupling", "program": "dft", "known_error": "In our tests HSE06 closed several narrow gaps, of up to 0.3 eV, and an optical one of 0.75 eV. A zero can also be false where the real crystal has a lower symmetry."}, "notes": ["The remaining notes are on the crystal's structure and ground state.", "r²SCAN puts the magnetic metals Cr, Fe and Co too low in energy beside many of their compounds, so one that has been made can seem unstable, most of all where that element is among its competing phases."], "values": {"band_gap_eV": 0.0}, "structure": {"cell": {"a": 4.019, "c": 10.707}, "sites": [["Sr", "2a", 0, 0, 0], ["Co", "2c", 0, 0.5, 0.25], ["Rh", "2d", 0, 0.5, 0.75], ["Si", "4e", 0, 0, 0.3586]], "relaxed_in": "r²SCAN", "starting_structure": "a calculated one from the Alexandria database"}, "ground_state": {"method": "r²SCAN", "program": "dft", "energy_above_hull_meV_per_atom": 23, "band_gap_eV": 0.0, "magnetic_order": "none"}, "run_times": {"this_property": ["HSE06 single point with band energies (5 atoms, 243 k-points, bands at 8 k-points): 22 s on 16 vCPUs (Intel Xeon)."]}}